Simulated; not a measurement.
{"formula": "Tl5AgI6", "space_group": "C2/m", "property": "Bader charges", "method": {"name": "r²SCAN+rVV10, with Bader's analysis of the density", "program": "our DFT code", "known_error": "In our tests on over 100 crystals, our DFT code's and VASP's mean charges of an element differed by 0.01 e in the median, and by about 0.3 e at most, in perchlorates, where our DFT code's match a calculation with all the electrons."}, "notes": ["A Bader charge is not an oxidation state: in a salt it's usually smaller, and in an alloy it also counts how the atoms share the space.", "Our own script averages the atoms' charges, and gives any maximum of the density on a bond between two like atoms of a non-metal or metalloid to those atoms.", "The values leave out spin–orbit coupling.", "The remaining notes are on the crystal's structure and ground state.", "r²SCAN+rVV10 puts Cu's and Ag's filled d levels too high, so such a compound's gap is typically 1 to 2 eV too narrow, and can close.", "With spin–orbit coupling a gap in r²SCAN+rVV10 is usually too narrow, so it needn't be nearer the real one than the gap without."], "values": {"mean_charges_e": {"Tl": 0.58, "Ag": 0.42, "I": -0.55}, "mean_basin_volumes_Å3": {"Tl": 33.5, "Ag": 22.3, "I": 46.4}}, "structure": {"cell": {"a": 8.437, "b": 14.087, "c": 8.321, "beta": 108.89}, "sites": [["Tl", "2a", 0, 0, 0], ["Tl", "4g", 0, 0.318, 0], ["Tl", "4h", 0, 0.1588, 0.5], ["Ag", "2d", 0, 0.5, 0.5], ["I", "4i", 0.2791, 0, 0.7595], ["I", "8j", 0.2206, 0.3488, 0.7222]], "relaxed_in": "r²SCAN+rVV10", "starting_structure": "a calculated one from the Alexandria database"}, "ground_state": {"method": "r²SCAN+rVV10", "program": "our DFT code", "energy_above_hull_meV_per_atom": 43, "magnetic_order": "none"}, "run_times": {"this_property": ["Our DFT code, r²SCAN+rVV10 single point with Bader charges (12 atoms, 84 k-points): 27 s on 16 vCPUs (Intel Xeon)."]}}